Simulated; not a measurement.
{"formula": "KMnInCl4", "space_group": "P2_1/m", "property": "effective masses", "method": {"name": "r²SCAN+U+rVV10 without spin–orbit coupling or phonons, as the bare bands' conductivity masses, averaged over each edge's carriers at 300 K", "program": "The DFT code and BoltzTraP2 26.3.1", "known_error": "We have no test on magnets, whose masses depend strongly on the functional and the U."}, "notes": ["A carrier's mass is the harmonic mean over directions.", "The distance to the next band is the least at one k-point, among the states within 0.1 eV of the edge.", "The masses are averaged over magnetic domains.", "Spin–orbit coupling on its heavy atoms can change the masses markedly.", "The moments are held in their order, which a real crystal may have lost at 300 K. Another order, even of nearly the same energy, can halve or double a heavy mass.", "These masses can depend strongly on the U, and with the same U two codes differed by a quarter in one of our tests. Real carriers in such a crystal may hop as small polarons, which are left out.", "The remaining notes are on the crystal's structure and ground state.", "In our tests on five chlorides and bromides, the gap in r²SCAN with a U was up to 1.5 eV too narrow.", "r²SCAN+U+rVV10 can choose the wrong magnetic order, or give one to a crystal that really has none."], "structure": {"cell": {"a": 7.05, "b": 6.963, "c": 8.68, "beta": 109.01}, "sites": [["K", "2e", 0.2152, 0.25, 0.0486], ["Mn", "2e", 0.7794, 0.25, 0.2087], ["In", "2e", 0.2751, 0.25, 0.5642], ["Cl", "2e", 0.5745, 0.25, 0.374], ["Cl", "2e", 0.5936, 0.25, 0.9288], ["Cl", "4f", -0.0129, 0.4949, 0.7369]], "relaxed_in": "r²SCAN+U+rVV10 (U = 1.7 eV on Mn)", "starting_structure": "a calculated one from the Alexandria database"}, "values": {"electron_mass_mₑ": 1.4, "electron_masses_by_direction_mₑ": {"at 6° from [101]": 0.9, "at 18° from [10−1]": 1.6, "along b": 2.5}, "electron_density_of_states_mass_mₑ": 1.4, "effective_density_of_conduction_states_at_300_K_per_cm3": 4e+19, "distance_to_the_next_conduction_band_of_its_spin_eV": 0.11, "hole_mass_mₑ": 2.8, "hole_masses_by_direction_mₑ": {"at 8° from c": 1.6, "along b": 3.3, "at 8° from the normal to the bc plane": 7.9}, "hole_density_of_states_mass_mₑ": 3.2, "effective_density_of_valence_states_at_300_K_per_cm3": 1.5e+20, "distance_to_the_next_valence_band_of_its_spin_eV": 0.01}, "ground_state": {"method": "r²SCAN+U+rVV10", "program": "dft", "energy_above_hull_meV_per_atom": 80, "magnetic_order": "antiferromagnetic"}, "notes_on_the_results": {"notes": ["The magnetic cell is twice as large as the crystal's primitive cell. That folds the bands, so the next band can be the same one, brought from another wavevector."]}, "run_times": {"this_property": ["r²SCAN+U+rVV10 single point with band energies, 8 runs (28 atoms, 48 k-points, spin-polarised): from 35 s (bands at 31 k-points) to 2.4 min (bands at 249 k-points) on 16 vCPUs, summing to 13 min.", "BoltzTraP2, band interpolation and Boltzmann transport (28 atoms, 20 bands, 716 irreducible k-points): 23 s on 4 vCPUs (AMD EPYC).", "Together these used 3.6 vCPU-hours."]}}